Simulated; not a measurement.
{"formula": "MgHfIrPd", "space_group": "F-43m", "property": "Bader charges", "method": {"name": "r²SCAN, with Bader's analysis of the density", "program": "our DFT code", "known_error": "In our tests on over 100 crystals, our DFT code's and VASP's mean charges of an element differed by 0.01 e in the median, and by about 0.3 e at most, in perchlorates, where our DFT code's match a calculation with all the electrons."}, "notes": ["A Bader charge is not an oxidation state: in a salt it's usually smaller, and in an alloy it also counts how the atoms share the space.", "Our own script averages the atoms' charges, and gives any maximum of the density on a bond between two like atoms of a non-metal or metalloid to those atoms.", "Electrons between the atoms, as in an electride, count as an atom's unless the density has a maximum there.", "The values leave out spin–orbit coupling."], "structure": {"cell": {"a": 6.412}, "sites": [["Mg", "4a", 0, 0, 0], ["Hf", "4b", 0.5, 0.5, 0.5], ["Ir", "4c", 0.25, 0.25, 0.25], ["Pd", "4d", 0.75, 0.75, 0.75]], "relaxed_in": "r²SCAN", "starting_structure": "a calculated one from the Alexandria database"}, "values": {"mean_charges_e": {"Mg": 1.6, "Hf": 1.76, "Ir": -2.16, "Pd": -1.21}, "mean_basin_volumes_Å3": {"Mg": 5.2, "Hf": 12.8, "Ir": 26.8, "Pd": 21.1}}, "ground_state": {"method": "r²SCAN", "program": "our DFT code", "energy_above_hull_meV_per_atom": 66, "magnetic_order": "none"}, "run_times": {"this_property": ["Our DFT code, r²SCAN single point with Bader charges (4 atoms, 15×15×15 k-mesh): 17 s on 4 vCPUs (AMD EPYC)."]}}